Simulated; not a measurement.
{"formula": "V2OF5", "space_group": "P1", "property": "surface energy and band edges", "of": {"face": "(0 1 0)", "terminations": ["F, with V2F2 at 0.63 Å beneath it as cut", "F, with 2 F at 0.23 Å beneath it as cut"]}, "method": {"name": "r²SCAN+U (U = 1 eV on V) on a slab", "program": "dft"}, "notes": ["The cut parts a slightly buckled plane of atoms, and a face that ends in the whole plane can have very different values.", "The cut breaks 12.4 V–F (1.92 to 2.06 Å) bonds per nm², for the two new faces together.", "The slab's two sides differ, so its energy and stress are their means, and any pair of numbers is in the order of the terminations.", "In the slab, the orbitals that have a U started from the crystal's own filling. The free atoms were slightly shaken. The outer ions' other fillings weren't searched, and one may lie lower.", "The slab is bare and stoichiometric. A learned potential (PET-OMat) chose its cut and starting positions, from which r²SCAN+U relaxed it, with its middle held.", "The remaining notes are on the crystal's structure and ground state.", "In our tests on five chlorides and bromides, the gap in r²SCAN with a U was up to 1.5 eV too narrow. We have tested no fluoride, whose gap may be several eV too narrow.", "r²SCAN+U can choose the wrong magnetic order, or give one to a crystal that really has none."], "caution": "Some of these results are doubtful; see the notes after them.", "structure": {"cell": {"a": 5.137, "b": 5.326, "c": 12.572, "alpha": 88.12, "beta": 89.51, "gamma": 61.28}, "sites": [["V", "1a", 0, 0, 0], ["V", "1a", 0.0073, 0.0062, 0.4883], ["V", "1a", 0.2976, 0.3724, 0.1596], ["V", "1a", 0.3248, 0.3466, 0.6648], ["V", "1a", 0.6417, 0.6897, 0.333], ["V", "1a", 0.6885, 0.6628, 0.821], ["O", "1a", 0.0941, 0.656, 0.0844], ["O", "1a", 0.2467, 0.8818, 0.3903], ["O", "1a", 0.9312, 0.5388, 0.7254], ["F", "1a", 0.064, 0.4758, 0.2861], ["F", "1a", 0.1288, 0.1323, 0.1195], ["F", "1a", 0.1874, 0.2234, 0.5468], ["F", "1a", 0.2582, 0.685, 0.5854], ["F", "1a", 0.387, 0.8237, 0.9413], ["F", "1a", 0.3938, 0.0069, 0.7453], ["F", "1a", 0.4619, 0.4734, 0.7838], ["F", "1a", 0.542, 0.5281, 0.2167], ["F", "1a", 0.5826, 0.0137, 0.2486], ["F", "1a", 0.6034, 0.1868, 0.0534], ["F", "1a", 0.7106, 0.3528, 0.4174], ["F", "1a", 0.7364, 0.1431, 0.6116], ["F", "1a", 0.7777, 0.8183, 0.4513], ["F", "1a", 0.8486, 0.8959, 0.8807], ["F", "1a", 0.9141, 0.3657, 0.9243]], "relaxed_in": "r²SCAN+U (U = 1 eV on V)", "starting_structure": "a calculated one from the Materials Project", "slab": {"atoms": 72, "thickness_A": 14.0, "surface_cell": {"a": 5.14, "b": 12.57, "gamma": 90.5}}}, "values": {"mean_surface_energy_J_per_m2": null, "ionisation_energy_eV": null, "electron_affinity_eV": null}, "ground_state": {"method": "r²SCAN+U", "program": "dft", "energy_above_hull_meV_per_atom": 0, "magnetic_order": "ferromagnetic", "kind_of_order_is_decided_in_this_method": false}, "notes_on_the_results": {"notes": ["Those differ slightly, which adds to the error of any difference between the runs, and can by itself fail a check.", "The slab, or the cell that it's set against, may not have kept the crystal's state of spins and orbitals, since the slab has under a quarter of that cell's gap. So its figures are unreliable, and none is given as a value.", "The remaining notes are on the crystal's structure and ground state.", "The magnetic order is undecided, since the lowest states are too close to rank with confidence.", "The gap depends on the order: in r²SCAN+U and on the same k-points, another state, with a net moment of 1.0 μB per formula unit, has a gap that is 0.12 eV wider."], "on_the_method": {"known_error": "None applies, since it gives no value."}}, "run_times": {"this_property": ["The learned potential PET-OMat, first guess at the structure, which DFT may not use (24 atoms): 18 s on 4 vCPUs (AMD EPYC).", "The learned potential PET-OMat, screening and relaxations of candidate slabs, 5 runs (at most 96 atoms): from 1.8 min (1 face) to 9.7 min (16 faces) on 16 vCPUs, summing to 18 min.", "r²SCAN+U single point, 16 runs (spin-polarised): from 15 s (24 atoms, 48 k-points) to 17 min (120 atoms, 8 k-points, cell with vacuum) on 16 vCPUs, summing to 89 min.", "r²SCAN+U single point, 4 runs (120 atoms, spin-polarised, cell with vacuum): from 20 min (44 k-points) to 1.7 h (55 k-points) on 32 vCPUs, summing to 3.5 h.", "r²SCAN+U single point, unfinished (120 atoms, 44 k-points, spin-polarised, cell with vacuum): 48 min on 32 vCPUs (Intel Xeon).", "r²SCAN+U single point (48 atoms, 121 k-points, spin-polarised, cell with vacuum): 68 min on 32 vCPUs (AMD EPYC).", "r²SCAN+U relaxation in a fixed cell, 5 runs (spin-polarised): from 35 s (24 atoms, 48 k-points, 6 steps) to 22 min (72 atoms, 8 k-points, cell with vacuum, 31 steps) on 16 vCPUs, summing to 59 min.", "r²SCAN+U single point, with its SCF unconverged, 2 runs (120 atoms, 8 k-points, spin-polarised, cell with vacuum): 60 to 83 min each on 32 vCPUs.", "r²SCAN+U single point, out of memory (120 atoms, 8 k-points, spin-polarised, cell with vacuum): 13 s on 32 vCPUs (Intel Xeon).", "r²SCAN+U single point with band energies (24 atoms, 24 k-points, bands at 1 k-point, spin-polarised): 15 s on 16 vCPUs (AMD EPYC).", "HSE06 single point with band energies (24 atoms, 24 k-points, bands at 3 k-points, spin-polarised): 2.7 min on 16 vCPUs (AMD EPYC).", "Together these used 296 vCPU-hours.", "These runs were for 7 cuts of its faces together."]}}